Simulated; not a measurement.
{"material": "amorphous In₈₉Hf₁₁ oxide", "nominal_atomic_percent": {"Hf": 4.31, "In": 34.83, "O": 60.86}, "how_its_cells_were_made": "The learned potential PET-MAD-S 1.6 cooled 6 melts of about 98 atoms (starting temperature 3100 to 3500 K) at 70 to 220 K/ps, with its pressure corrected to DFT's, to 45% of their starting temperature, and then to 300 K in a few ps. VASP, in r²SCAN+rVV10 without spin, then relaxed each glass's atoms and volume at 0 K. Springs kept the hot anions from pairing. So fast a quench leaves more disorder than a real glass has, and the composition may really crystallise or unmix.", "cells": 5, "density": {"method": "The volume that VASP's r²SCAN+rVV10 gave after the learned potential's quench.", "known_error": "It was 4% from the measured density (root mean square) in 45 oxide glasses and dense films.", "g_per_cm3": 7.09}, "thermal_conductivity": {"method": "Calculated by the harmonic theory of Allen and Feldman, in r²SCAN+rVV10 without spin, by our plane-wave PAW DFT code. That relaxed each cell's atoms again at its volume, to 0.003 eV/Å, and found its force constants by perturbation theory, at 500 eV and Γ. They were interpolated to 4×4×4 wavevectors, with the long-ranged forces of the Born charges. A mode's diffusivity sums its couplings to the others by the heat flux, and we gave that sum's delta function a Gaussian's standard deviation of 0.96 to 1 meV, which is four spacings of the lower half of the modes. The modes have Bose–Einstein statistics, and the structure is frozen at every temperature. Anharmonicity, the long free paths of sound waves, any electrons' heat and a film's interfaces are left out.", "known_error": "It usually reads low, and it failed its check on films. For about 55 bulk oxide glasses at room temperature, it gave a median 0.8 of the measured value, and 0.65 to 1.1 for eight in ten. About a quarter of those were measured as diffusivities, which we multiplied by our own heat capacities. For 19 oxide and nitride films the median was 0.8 too, but that range was 0.5 to 1.6, and it predicted the changes between one laboratory's films no better than assuming none. In–Zn and In–Ga–Zn oxides read 0.45 to 0.75, and no oxide of Hf or Zr could be checked. Other temperatures are nearly unchecked, and the cold values can be much lower still, as Si₃N₄'s was at 100 K.", "numerical_tests": "In tests on three to fourteen oxide cells each, other k-points, a higher cutoff or HSE06 moved the value at 300 K by under 2%. Twice the atoms moved Al₂O₃'s by 2%, and SiO₂'s by −1 ± 8%. VASP's force constants, with our own sum, agreed within 3% in two cells.", "at_300_k_w_per_m_k": 0.791, "its_standard_error_over_the_cells": 0.009, "by_cell_at_300_k_w_per_m_k": {"1": 0.778, "2": 0.807, "3": 0.816, "4": 0.768, "5": 0.788}, "thermal_diffusivity_at_300_k_mm2_per_s": 0.323, "by_temperature_w_per_m_k": {"100 K": 0.44, "150 K": 0.581, "200 K": 0.679, "250 K": 0.746, "300 K": 0.791, "400 K": 0.846, "500 K": 0.876, "600 K": 0.893}}, "minimum_thermal_conductivity": {"method": "Cahill and Pohl's formula, for comparison, with the speeds of sound from Voigt's averages of VASP's r²SCAN+rVV10 elastic constants. For those a learned potential proposed how the ions follow a strain.", "known_error": "For about 75 oxides and nitrides, the value at 300 K was a median 1.0 times the measured one, and 0.7 to 1.6 for eight in ten. Such cells' Young's moduli average about a fifth under the measured ones, so the speeds are probably a tenth low.", "longitudinal_and_transverse_speeds_km_per_s": [4.69, 2.4], "at_300_k_w_per_m_k": 0.85, "at_high_temperature_w_per_m_k": 0.94}, "thermodynamics": {"method": "Our harmonic sums over the same r²SCAN+rVV10 modes of our DFT code, at constant volume.", "known_error": "They weren't checked against measurements. They leave out anharmonicity, expansion, the glass transition and the configurational entropy.", "heat_capacity_j_per_g_k": {"100 K": 0.158, "150 K": 0.228, "200 K": 0.281, "250 K": 0.319, "300 K": 0.346, "400 K": 0.379, "500 K": 0.397, "600 K": 0.407}, "vibrational_entropy_at_300_k_j_per_k_and_mole_of_atoms": 22.5, "zero_point_energy_mev_per_atom": 60.2}, "vibrations": {"method": "Our sums over the same harmonic r²SCAN+rVV10 modes and Allen–Feldman diffusivities of our DFT code, with the cells pooled. A participation ratio is 1 where all atoms share a mode's energy equally.", "known_error": "They weren't checked against measurements. In four cells of various glasses, VASP's wavenumbers agreed within about 5 cm⁻¹ (root mean square). So small a cell describes the lowest band poorly, and overstates a localised mode's participation ratio.", "columns": ["per cent of the modes", "their mean diffusivity in mm²/s", "per cent of the conductivity at 300 K", "their mean participation ratio at Γ", "per cent of the infrared intensity at Γ, by the Born charges of every cell"], "by_wavenumber_per_cm": {"0 to 50": [2.0, 0.867, 6.7, 0.21, 0.3], "50 to 100": [10.1, 0.443, 17.3, 0.27, 1.0], "100 to 150": [12.5, 0.402, 19.0, 0.31, 2.4], "150 to 200": [9.8, 0.374, 13.4, 0.35, 4.8], "200 to 250": [8.7, 0.253, 7.8, 0.36, 5.5], "250 to 300": [7.0, 0.213, 5.0, 0.32, 11.4], "300 to 350": [6.8, 0.244, 5.3, 0.28, 13.6], "350 to 400": [6.7, 0.275, 5.5, 0.29, 18.0], "400 to 450": [7.0, 0.298, 5.9, 0.29, 13.9], "450 to 500": [6.8, 0.282, 4.9, 0.28, 10.6], "500 to 550": [6.5, 0.254, 3.9, 0.27, 7.1], "550 to 600": [6.1, 0.215, 2.8, 0.23, 5.4], "600 to 650": [4.9, 0.179, 1.7, 0.18, 2.9], "650 to 700": [3.5, 0.102, 0.6, 0.09, 2.1], "700 to 750": [1.3, 0.038, 0.1, 0.05, 0.9], "750 to 800": [0.3, 0.003, 0.0, 0.05, 0.1]}}, "dielectric_response": {"method": "Perturbation theory in r²SCAN+rVV10 by our DFT code, on a shifted 2×2×2 mesh, with the ions' part from the harmonic modes at Γ. One soft mode can dominate that part in a cell, so these are medians over every cell.", "known_error": "These weren't themselves checked against measurements. In 356 oxide cells both constants were a median 2% above those of a method in VASP, whose static constant erred by about 25% against measured oxides. That one was 1.6 to 1.8 times too high for five of nine films with much La or Zr, and only 0.4 to 0.6 of the four highest measured constants, those of Nb₂O₅, SrTa₂O₆, LaLuO₃ and a bismuth borate.", "electronic_dielectric_constant": 4.41, "static_dielectric_constant": 16.6, "mean_born_charges_e": {"Hf": 4.86, "In": 3.25, "O": -2.21}}, "notes_on_the_results": {"remarks": ["2 of the 6 melts showed Bragg peaks at first, and ended amorphous only when cooled again, faster.", "One melt gave no relaxation. The relaxation stalled."]}, "run_times": ["r²SCAN+rVV10 relaxation, perturbation theory with a field and Allen–Feldman sums in our DFT code, 5 runs (97 to 102 atoms): 679 to 813 s each on 16 vCPUs (AMD EPYC)."]}